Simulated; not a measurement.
{"formula": "NaAu(IO3)4", "space_group": "P1", "property": "point defect", "of": {"defect": "F on O's site", "site": ["O", "1a", 0.8456, 0.3395, 0.5509]}, "method": {"name": "HSE06 supercell at one k-point, with the atoms held where r²SCAN left them after a search in PBEsol, and corrected for its size", "program": "VASP 6.6.1, with our DFT code for the band gap and the permittivities, and pydefect 0.10.1 for the correction"}, "notes": ["VASP then ran HSE06 on three of the defect's structures and on the perfect cell, with the atoms held. Those are the states that were stable in r²SCAN or might become so, and the hybrid hasn't tested any other charge. The valence-band top is the perfect cell's highest level, moved by r²SCAN's step from its k-point to the true top, and the gap of 3.6 eV is HSE06's by our DFT code. These values leave out spin–orbit coupling, which hardly changes the ground state's gap.", "Only the nearest neighbours are listed, so longer bonds may be left out.", "The remaining notes are on the crystal's structure and ground state.", "A real form can lie above another if it is made at high pressure or temperature. DFT can also misrank two forms, as r²SCAN puts rutile above anatase, and hcp Co above bcc.", "In our tests on compounds of Rh, Ir, Pd, Pt or Au with oxygen or a halogen, the gap in r²SCAN was typically 30 to 50% narrower than HSE06's, which may itself be too wide."], "caution": "Some of these results are doubtful; see the notes after them.", "structure": {"cell": {"a": 5.56, "b": 7.022, "c": 8.223, "alpha": 106.17, "beta": 95.71, "gamma": 110.17}, "sites": [["Na", "1a", -0.0083, -0.007, 0.0094], ["Au", "1a", 0.2297, 0.0044, 0.464], ["I", "1a", 0.3263, 0.6311, 0.1607], ["I", "1a", 0.331, 0.7065, 0.6967], ["I", "1a", 0.6397, 0.3518, 0.8476], ["I", "1a", 0.708, 0.3058, 0.3309], ["O", "1a", 0.0369, 0.382, 0.0881], ["O", "1a", 0.089, 0.7833, 0.5749], ["O", "1a", 0.1112, 0.7863, 0.2296], ["O", "1a", 0.1803, 0.7228, 0.8811], ["O", "1a", 0.3134, 0.233, 0.691], ["O", "1a", 0.3508, 0.2209, 0.3452], ["O", "1a", 0.4657, 0.6452, 0.3725], ["O", "1a", 0.4893, 0.3127, 0.0283], ["O", "1a", 0.6051, 0.9645, 0.7715], ["O", "1a", 0.6492, 0.6214, 0.8821], ["O", "1a", 0.7081, 0.046, 0.221], ["O", "1a", 0.8456, 0.3395, 0.5509]], "relaxed_in": "r²SCAN", "starting_structure": "a measured one from the Crystallography Open Database"}, "values": {"host_band_gap_eV": 3.6, "stable_charges": [1, 0, -1], "transition_levels": [{"charges": "+1/0", "above_valence_band_eV": 2.51, "below_conduction_band_eV": 1.09}, {"charges": "0/-1", "above_valence_band_eV": 2.99, "below_conduction_band_eV": 0.6}]}, "ground_state": {"method": "r²SCAN", "program": "our DFT code", "energy_above_hull_meV_per_atom": 7, "magnetic_order": "none"}, "notes_on_the_results": {"notes": ["Charges from +1 to −1 were calculated, in a supercell of 72 atoms whose images lie 10.4 Å apart. There, at one mean-value k-point, away from Γ, VASP relaxed 13 defect structures with PBEsol, and then, with r²SCAN, the best at each charge that the defect held. A relaxation stops, often at its first step in the second functional, once it is predicted to gain under 4 meV more in the first or 8 meV in the second, and that gain is counted. One that runs out of steps may have up to 50 meV left. The size correction (after Kumagai and Oba) uses a static permittivity of 7.1 to 10.3 by axis. Of three sites it is on the one that is lowest at a charge of +1, by 0.23 and 0.67 eV in PBEsol. Its other charges were started only there, and on another site its levels may differ. Of the twelve sites that O has, only three were calculated.", "As the Fermi level rises through the gap, the defect's charge goes from +1 to 0, then −1. (+1/0) lies 2.51 eV above the valence-band top and 1.09 eV below the conduction-band bottom. (0/−1) lies 2.99 eV above the valence-band top and 0.60 eV below the conduction-band bottom.", "Counting from the valence-band top, the study from r²SCAN's energies, in the same gap, has (+1/0) at 2.60 eV; (0/−1) at 2.88 eV.", "At a charge of +1, it has 1 I at 2.01 Å, where O had 1 I at 1.81 Å. At a charge of 0, with one unpaired electron and 58% of the atoms' spin on one Au, it has 1 I at 2.03 Å, where O had 1 I at 1.81 Å. At a charge of −1, it has 3 I at 2.40 to 2.49 Å and 4 O at 2.58 to 2.88 Å, where O had 1 I at 1.81 Å and 1 O at 2.80 Å, and lies 0.8 Å off the site, and one I atom has moved 0.9 Å off its site.", "In the study in r²SCAN, the last electron at a charge of −1 is bound hardly more deeply, if at all, than one that traps itself in the perfect crystal, which gains 0.87 eV with its self-interaction avoided. So it may belong or pass to the host, and that charge may not be stable. HSE06 often makes so wide a gap too narrow, by a few tenths of an eV or, in the widest, by over 2 eV, so levels may lie further from one edge or both than is given, and one just inside the true gap may be missed.", "The remaining notes are on the crystal's structure and ground state.", "The crystal lies 7 meV per atom above another structure of this formula, a measured one (COD 4336341) in space group P2_1/c."], "on_the_method": {"known_error": "Twenty donors' levels were 0.13 eV from measured ones on average, but the eight deeper than 0.1 eV were 0.3 off and the worst 1.2."}}, "run_times": {"this_property": ["Our DFT code, r²SCAN single point (18 atoms, 48 k-points): 43 s on 4 vCPUs (Intel Xeon).", "Our DFT code, HSE06 single point with band energies (18 atoms, 48 k-points, bands at 5 k-points): 3.5 min on 16 vCPUs (AMD EPYC).", "Our DFT code, r²SCAN single point with band energies (18 atoms, 72 k-points, bands at 4 k-points): 12 s on 16 vCPUs (AMD EPYC).", "Our DFT code, r²SCAN DFPT Γ-point phonons, permittivity and Born charges with their ground state (18 atoms, 60 k-points, further k-points of its own for the field's response): 1.8 min on 16 vCPUs (AMD EPYC).", "pydefect, finite-size charge corrections, 14 runs: 2 to 4 s each on 4 vCPUs (AMD EPYC), summing to 44 s.", "Its runs, timed or not, include those on the perfect crystal, and the semilocal search for the defect's structures."]}}